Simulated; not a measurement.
{"material": "amorphous SiO₂/largely crystalline HfO₂ with an oxide layer of 75% Pr and 25% Sr", "family": "dipole layers between amorphous silica and largely crystalline hafnia", "design": {"dopant": "Sr", "codopant": "Pr", "share": 75}, "added_cations_1e14_per_cm2": {"Pr": 5.44, "Sr": 1.81}, "method": "Learned potentials made this structure. NEP89 quenched the two films, and PET-MAD relaxed them, and then, with every mass set to 25 u, melted the middle of the stack at 5000 K, held it at 3200 K for 4.5 ps, cooled it to 1400 K in 9 ps and then to 100 K, and relaxed it. r²SCAN in our DFT code at 500 eV (PAW, Γ point, dipole correction) then relaxed it for up to 12 steps, towards 0.12 eV/Å. Atoms tagged 0 stayed where the potentials put them, and those tagged 2 moved as one body. The undoped stacks' and crystalline oxides' values were calculated beforehand in our DFT code, with the same PAW files. A threshold shift is the vacuum step of a blank, which is the same stack with a layer of HfO₂, less this stack's. The learned potential is poor for open 4f shells, so it melted La in place of Pr, and only the DFT relaxation tells the two apart. There Pr is trivalent, with its 4f electrons held in the core, so their levels are left out of the gap.", "check_against_measurements": "This method missed its check: for six elements, differences between mean shifts were 0.32 V off, where 0.25 was allowed and predicting no change gives 0.44. That supports a large change's direction, and not its size. The other quantities are unchecked. No measured shift was compared for Pr. Measured with Sr alone, in other stacks: the most negative of five caps of unknown dose (Kirsch et al., Applied Physics Letters, 2008), whose shifts were 0.25 to 0.6 V in size (Sivasubramani et al., VLSI Symposium 2007).", "limits": "There is no silicon channel, gate metal or fixed charge, and the layer was put at the interface by hand. The potentials have no explicit long-range electrostatics. PET-MAD's energies favour large dipoles more than r²SCAN's do, so it probably exaggerates differences between layers. The slab's free faces can set its gap. The melt's height is fixed by an assumed volume for each oxide, which the added thickness mostly repeats.", "note": "This is one small glass. Its step scatters from glass to glass by 0.6 to 1.2 V, depending on the layer, so only the mean of many is a prediction. A state's shares are as our DFT code divides it among the atoms, and another division would give other shares.", "caution": "Some of these results are doubtful; see the notes after them.", "zero_of_the_shifts": "The blank only adds HfO₂ to HfO₂, which should shift nothing, yet its vacuum step lies 0.26 ± 0.05 V from that of the stack with no layer, for an unknown cause. So the zero of these shifts is unsure by about that much, and those from the blank were mostly more negative than the measured ones.", "threshold_shift_of_all_cells_V": {"mean": -0.801, "standard_error": 0.067, "cells": 128, "mean_from_the_stack_with_no_layer": -0.536}, "r2SCAN": {"vacuum_step_hafnia_less_silica_eV": -0.446, "slab_gap_eV": 3.689, "highest_filled_state_shares": {"O": 0.94, "Si": 0.0, "Hf": 0.0, "Sr": 0.0, "Pr": 0.05}, "lowest_empty_state_shares": {"O": 0.4, "Si": 0.0, "Hf": 0.6, "Sr": 0.0, "Pr": 0.0}, "threshold_shift_V": -1.181, "largest_force_left_eV_per_angstrom": 0.096, "dopants": {"Pr": {"effective_coordination_number": 5.8, "oxygen_bond_angstrom": 2.44, "share_of_its_oxygens_on_Si": 0.54, "share_of_its_oxygens_on_Hf": 0.5}, "Sr": {"effective_coordination_number": 5.35, "oxygen_bond_angstrom": 2.477, "share_of_its_oxygens_on_Si": 0.75, "share_of_its_oxygens_on_Hf": 0.42}}, "Si_O_Si_bridges": 43, "oxygens_on_one_Si": 11, "O_O_bonds": 0}, "structure_from_the_learned_potentials": {"cell_angstrom": [10.5, 10.5, 29.0], "elements": "O O O Si O Si Si Si O O O O O O Si O Si Si O O O O O O Si O Si O O Si Si Si O Si O O O Si Si O O O O O O O O Si O O O Si O Si O O O O O O Si O Si O Si O Si O Si O Si O O O O O O O Hf O O O O O O Hf Hf Hf O Hf O Hf O O Hf O O O O O O O O O O Hf O O Hf O O O O Hf O Hf Hf O O O O Hf O Hf O O Hf O O O Hf Hf O O Hf Hf Hf Hf O Hf Hf O O Hf O O Sr Sr Pr O O O O O Pr Pr Pr Pr O O O Pr O", "tags": "1010001111111110011110001100010101011111001110111010111000000010011100001121121121221222111112221212112112221122111122222121122111112122222122211111111111111111111", "positions_angstrom": [[5.663, 7.639, 11.42], [4.009, 0.845, 5.67], [1.3, 1.252, 11.09], [4.506, 9.771, 5.784], [3.148, 3.468, 6.137], [2.521, 4.906, 6.733], [3.371, 4.879, 9.688], [9.414, 2.959, 9.1], [4.552, 9.81, 15.11], [10.086, 5.827, 10.562], [4.819, 3.346, 13.234], [7.925, 9.59, 12.494], [2.256, 5.818, 10.351], [8.667, 7.162, 12.205], [4.933, 1.974, 12.419], [4.399, 2.02, 8.03], [7.486, 9.611, 5.976], [4.715, 1.112, 9.414], [5.969, 0.925, 13.05], [3.393, 0.346, 9.954], [1.354, 8.872, 14.371], [7.993, 0.663, 5.835], [10.472, 0.589, 6.219], [8.596, 8.468, 5.562], [3.831, 6.08, 15.476], [7.357, 5.891, 10.321], [9.773, 7.464, 6.118], [3.448, 8.718, 5.073], [9.188, 4.302, 8.247], [2.637, 0.408, 11.378], [3.411, 1.947, 6.732], [8.632, 5.794, 11.301], [0.634, 7.739, 5.228], [1.358, 2.807, 10.587], [2.069, 1.305, 7.39], [2.466, 9.431, 11.991], [10.375, 9.238, 12.296], [8.946, 8.672, 11.707], [0.986, 6.62, 10.805], [8.752, 2.929, 10.517], [2.666, 6.396, 6.025], [0.243, 10.16, 8.615], [8.994, 8.822, 10.063], [2.86, 3.393, 10.226], [0.695, 3.604, 11.844], [9.349, 5.873, 6.045], [5.825, 10.358, 9.351], [1.32, 8.623, 12.806], [0.93, 7.979, 9.927], [8.902, 1.745, 8.113], [5.279, 1.992, 10.717], [9.834, 4.478, 6.758], [4.834, 5.33, 10.182], [9.842, 3.511, 12.792], [0.539, 2.878, 9.224], [1.863, 9.152, 6.914], [10.144, 7.732, 7.694], [6.03, 9.548, 5.203], [9.42, 3.087, 5.953], [0.948, 4.583, 6.907], [9.185, 1.55, 6.513], [3.348, 5.159, 8.091], [5.856, 6.621, 10.224], [7.209, 9.273, 7.539], [2.166, 7.961, 5.799], [3.405, 1.324, 12.49], [10.284, 8.664, 9.023], [8.635, 4.639, 12.459], [1.078, 0.036, 7.275], [4.611, 9.432, 7.382], [5.838, 8.989, 8.337], [5.655, 7.423, 8.725], [0.52, 4.417, 20.283], [5.602, 4.334, 20.22], [1.663, 4.32, 23.874], [7.436, 2.809, 15.197], [6.023, 7.82, 20.188], [4.102, 0.811, 23.924], [9.71, 0.576, 18.384], [8.102, 4.078, 19.666], [1.698, 2.574, 21.918], [0.753, 5.845, 18.032], [1.662, 0.82, 23.871], [6.914, 7.815, 23.875], [0.322, 0.731, 20.291], [5.539, 4.314, 22.401], [0.291, 4.317, 22.399], [8.208, 6.063, 23.499], [9.741, 8.473, 16.134], [9.729, 4.602, 18.51], [9.369, 4.292, 16.61], [4.568, 4.398, 18.27], [6.195, 9.1, 17.912], [4.104, 4.313, 23.925], [5.539, 0.812, 22.402], [9.352, 0.816, 23.927], [8.92, 1.0, 16.587], [1.7, 9.565, 21.917], [7.653, 6.612, 15.63], [9.355, 4.315, 23.924], [5.927, 6.008, 18.121], [0.743, 1.509, 15.228], [9.671, 2.568, 22.109], [3.627, 6.266, 19.226], [8.075, 1.091, 19.496], [8.206, 9.563, 23.5], [9.676, 9.568, 22.111], [4.423, 2.563, 22.111], [6.983, 9.712, 19.724], [2.791, 3.823, 18.908], [6.949, 6.066, 21.916], [9.674, 6.066, 22.105], [0.032, 2.569, 18.411], [9.462, 2.667, 15.495], [3.335, 9.136, 18.574], [1.862, 9.784, 19.75], [8.205, 2.565, 23.502], [4.424, 9.562, 22.109], [6.95, 9.56, 21.918], [6.914, 4.317, 23.872], [1.664, 7.814, 23.868], [6.715, 2.511, 19.783], [1.7, 6.062, 21.912], [7.969, 8.139, 16.848], [0.977, 7.854, 20.22], [4.424, 6.063, 22.108], [0.288, 0.819, 22.401], [5.73, 0.749, 20.286], [3.645, 1.731, 15.912], [8.571, 6.42, 18.601], [1.586, 2.491, 19.777], [1.733, 6.073, 19.725], [9.356, 7.813, 23.921], [8.654, 9.284, 18.673], [0.291, 7.814, 22.396], [5.542, 7.812, 22.402], [2.955, 6.062, 23.497], [2.954, 2.564, 23.5], [4.104, 7.812, 23.925], [7.067, 5.916, 19.758], [2.956, 9.562, 23.499], [6.948, 2.563, 21.919], [6.911, 0.814, 23.872], [4.659, 7.748, 18.27], [3.74, 7.304, 16.542], [4.881, 6.496, 14.311], [0.192, 6.26, 15.576], [7.612, 1.044, 11.171], [6.632, 4.868, 14.633], [10.454, 4.072, 14.216], [5.734, 2.762, 18.056], [4.516, 4.723, 16.211], [1.227, 7.06, 12.36], [7.352, 9.473, 15.395], [5.79, 8.697, 13.612], [2.538, 10.175, 16.143], [2.562, 3.112, 14.563], [5.934, 1.067, 15.871], [2.413, 5.493, 14.992], [2.849, 1.021, 19.778], [0.932, 10.136, 17.99], [9.521, 10.114, 14.601], [9.238, 2.083, 13.254]]}, "structure_after_r2SCAN": {"cell_angstrom": [10.5, 10.5, 29.0], "elements": "O O O Si O Si Si Si O O O O O O Si O Si Si O O O O O O Si O Si O O Si Si Si O Si O O O Si Si O O O O O O O O Si O O O Si O Si O O O O O O Si O Si O Si O Si O Si O Si O O O O O O O Hf O O O O O O Hf Hf Hf O Hf O Hf O O Hf O O O O O O O O O O Hf O O Hf O O O O Hf O Hf Hf O O O O Hf O Hf O O Hf O O O Hf Hf O O Hf Hf Hf Hf O Hf Hf O O Hf O O Sr Sr Pr O O O O O Pr Pr Pr Pr O O O Pr O", "tags": "1010001111111110011110001100010101011111001110111010111000000010011100001121121121221222111112221212112112221122111122222121122111112122222122211111111111111111111", "positions_angstrom": [[5.784, 7.577, 11.388], [4.009, 0.845, 5.67], [1.272, 1.195, 10.868], [4.506, 9.771, 5.784], [3.148, 3.468, 6.137], [2.521, 4.906, 6.733], [3.411, 4.883, 9.69], [9.494, 2.948, 9.063], [4.348, 9.86, 14.912], [10.131, 5.789, 10.497], [4.633, 3.499, 12.944], [7.82, 9.581, 12.363], [2.318, 5.822, 10.394], [8.701, 7.155, 12.114], [4.818, 2.063, 12.286], [4.399, 2.02, 8.03], [7.486, 9.611, 5.976], [4.717, 1.087, 9.367], [5.859, 1.074, 12.981], [3.415, 0.27, 9.867], [1.184, 8.98, 14.254], [7.993, 0.663, 5.835], [10.472, 0.589, 6.219], [8.596, 8.468, 5.562], [3.507, 6.133, 15.033], [7.426, 5.933, 10.111], [9.773, 7.464, 6.118], [3.448, 8.718, 5.073], [9.188, 4.302, 8.247], [2.598, 0.376, 11.248], [3.411, 1.947, 6.732], [8.636, 5.829, 11.161], [0.634, 7.739, 5.228], [1.401, 2.771, 10.453], [2.069, 1.305, 7.39], [2.409, 9.426, 11.896], [10.298, 9.298, 12.137], [8.868, 8.679, 11.607], [1.01, 6.611, 10.774], [8.992, 2.861, 10.563], [2.666, 6.396, 6.025], [0.243, 10.16, 8.615], [8.948, 8.772, 9.966], [2.893, 3.382, 10.155], [0.715, 3.508, 11.725], [9.349, 5.873, 6.045], [5.846, 10.357, 9.333], [1.219, 8.684, 12.707], [0.952, 7.958, 9.875], [8.902, 1.745, 8.113], [5.244, 2.018, 10.62], [9.834, 4.478, 6.758], [4.895, 5.296, 10.139], [9.655, 3.395, 12.403], [0.611, 2.901, 9.071], [1.863, 9.152, 6.914], [10.144, 7.732, 7.694], [6.03, 9.548, 5.203], [9.42, 3.087, 5.953], [0.948, 4.583, 6.907], [9.185, 1.55, 6.513], [3.348, 5.159, 8.091], [5.904, 6.601, 10.168], [7.209, 9.273, 7.539], [2.166, 7.961, 5.799], [3.307, 1.37, 12.326], [10.286, 8.659, 9.013], [8.463, 4.608, 12.208], [1.078, 0.036, 7.275], [4.611, 9.432, 7.382], [5.838, 8.989, 8.337], [5.655, 7.423, 8.725], [0.137, 4.666, 19.795], [5.248, 4.584, 19.754], [1.304, 4.574, 23.392], [7.218, 2.998, 14.846], [5.657, 8.057, 19.721], [3.743, 1.065, 23.442], [9.352, 0.769, 17.987], [7.754, 4.349, 19.192], [1.339, 2.828, 21.436], [0.406, 6.096, 17.562], [1.303, 1.074, 23.389], [6.556, 8.069, 23.393], [-0.04, 1.008, 19.809], [5.18, 4.568, 21.919], [-0.068, 4.571, 21.917], [7.849, 6.317, 23.017], [9.412, 8.392, 15.726], [9.358, 4.899, 18.019], [8.956, 4.656, 16.117], [4.234, 4.614, 17.831], [5.81, 9.367, 17.487], [3.746, 4.567, 23.443], [5.18, 1.066, 21.92], [8.993, 1.07, 23.445], [8.614, 1.163, 16.189], [1.341, 9.819, 21.435], [6.899, 7.021, 15.111], [8.996, 4.569, 23.442], [5.573, 6.236, 17.672], [0.531, 1.566, 14.927], [9.312, 2.822, 21.627], [3.291, 6.519, 18.788], [7.706, 1.331, 19.034], [7.847, 9.817, 23.018], [9.317, 9.822, 21.629], [4.064, 2.817, 21.629], [6.587, 9.967, 19.263], [2.422, 4.112, 18.46], [6.59, 6.32, 21.434], [9.315, 6.32, 21.624], [-0.338, 2.843, 17.82], [9.177, 2.879, 15.233], [2.963, 9.322, 18.109], [1.496, 9.996, 19.262], [7.846, 2.819, 23.02], [4.065, 9.816, 21.627], [6.592, 9.814, 21.436], [6.555, 4.571, 23.39], [1.305, 8.068, 23.386], [6.386, 2.764, 19.32], [1.341, 6.316, 21.43], [7.67, 8.269, 16.491], [0.608, 8.088, 19.751], [4.066, 6.317, 21.627], [-0.071, 1.073, 21.919], [5.357, 1.019, 19.822], [3.444, 1.904, 15.525], [8.183, 6.69, 18.112], [1.201, 2.758, 19.259], [1.394, 6.311, 19.244], [8.997, 8.067, 23.439], [8.285, 9.512, 18.266], [-0.068, 8.068, 21.914], [5.184, 8.066, 21.92], [2.596, 6.316, 23.015], [2.595, 2.818, 23.018], [3.745, 8.066, 23.443], [6.693, 6.166, 19.303], [2.597, 9.816, 23.017], [6.589, 2.817, 21.437], [6.552, 1.068, 23.39], [4.309, 7.955, 17.753], [3.376, 7.354, 16.094], [4.44, 6.552, 13.798], [-0.002, 6.38, 15.06], [7.523, 1.077, 11.167], [6.251, 4.963, 14.231], [10.235, 4.034, 13.859], [5.408, 2.993, 17.61], [4.312, 4.862, 15.778], [1.149, 7.101, 12.326], [7.186, 9.73, 15.141], [5.706, 8.611, 13.605], [2.328, 10.428, 15.854], [2.212, 3.15, 14.137], [5.731, 1.175, 15.548], [2.113, 5.442, 14.643], [2.436, 1.278, 19.151], [0.514, 10.252, 17.543], [9.395, 10.269, 14.38], [9.041, 2.007, 12.998]]}, "notes_on_the_results": {"known_limit": "Where our DFT code holds a lanthanide's 4f shell in the core, it uses pslibrary's PAW files with an added f projector. That projector was set by agreement with VASP, so a repeat in VASP isn't wholly independent. "}, "run_times": ["melt and quench of 2 cells with the learned potential PET-MAD, 64 runs (163 atoms): 2,326 to 5,967 s each on 4 vCPUs (AMD EPYC, Intel Xeon).", "r²SCAN relaxation in our DFT code, 128 runs (163 atoms): 181 to 1,067 s each on 16 vCPUs (AMD EPYC, Intel Xeon).", "HSE06 single point in our DFT code, 4 runs (163 atoms): 485 to 1,467 s each on 16 vCPUs (AMD EPYC, Intel Xeon)."]}